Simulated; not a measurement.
{"property": "XPS core-level shifts at a defect", "host": "bulk 2H-MoS₂", "formula": "MoS2", "space_group": "P6_3/mmc", "defect": "N on a site of S next to Ta on a site of Mo", "symbol": "N_S–Ta_Mo(0)", "charge": 0, "series": ["Core-level shifts of Ta in bulk 2H-MoS₂", "Core-level shifts of the host's atoms around a guest on a site of S next to Ta on a site of Mo in bulk 2H-MoS₂"], "method": "Every value is calculated by DFT, and not measured, in the plane-wave PAW program VASP 6.6.1. The cell has 120 sites, on the measured lattice (Physical Review B 65, 0921051, 2002), with one mean-value k-point, a cutoff of 410 eV and the PAW files Mo_sv, N, S_GW and Ta_pv. The start is the lowest state of this charge in an earlier search of many sites, shapes and spins, in r²SCAN and HSE06. Its relaxation is in the meta-GGA r²SCAN, as a closed shell. That state's bonds, charges and core levels are used to choose at most three atoms, within 5.5 Å of the defect. On that structure, r²SCAN, the screened hybrid HSE06 and the GGA PBEsol give each one's binding energy as the difference of two total energies (ΔSCF), without and with a whole core hole. Its electron leaves the cell, the valence electrons relax, and the atoms and the other core electrons are held. The hole has no spin, and there is no spin–orbit coupling. Such an energy holds a constant of the PAW file, so only its shift is given, from a reference in the same supercell. Our own code aligns each cell with the perfect one by its far atoms' core levels, and takes out the potential of a charged defect's images, as Kumagai and Oba's point charges (Phys. Rev. B 89, 195205) in the crystal's calculated static permittivity. Bader charges are from critic2, with the smooth valence density summed in the whole density's basins, so they can differ from all-electron ones. The warm-ups start from neutral atoms' density, which in a charged cell draws a harmless warning from VASP's mixer (BRMIX).", "definitions": "A positive shift is to a higher binding energy. It's that between two peaks of one sample, with one Fermi level, in the limit of few defects. A defect that moves the Fermi level also moves all the peaks together, which isn't counted. A charged defect's own potential is counted, with no screening by free carriers or by a nearby defect of the other sign. The initial-state part is from the Kohn–Sham core level in the ground state, and the screening part is the rest, which is negative where the electrons screen the hole better than at the reference. The final state is the one that an SCF with a closed shell reached, and there are no satellites, widths or intensities. Few atoms lie beside a dilute defect, so a shift doesn't show that its peak could be seen. A small v is a vacancy.", "lab_check": "This method missed its lab check, whose mark was a mean miss of 25%. On 36 shifts of a host's atom with one or two known bonds changed, r²SCAN's mean miss was 0.63 eV, or 56% of the measured shifts' mean size (59% in HSE06 and 52% in PBEsol). Of the 34 that were measured at 0.3 eV or more, it gave 33 the right sign and 1 almost no shift, but it gave the smaller shift of Si–H in silicon the wrong sign. All are lines of O, C, Si, Ge or As, so no metal's line was checked, and none was measured at a lone defect in a bulk crystal. They are of the same bond at a surface, at an interface or in a film, where its strain, screening and charge differ. Our shift was too large in 13 of the 14 where our defect was charged (mostly O–H), and too small in 15 of the 22 where it was neutral. On 6 shifts between two forms of a guest, mostly in heavily doped or implanted samples, r²SCAN's mean miss was 2.55 eV (89%), with every sign right. Most of that miss is from two shifts in SiO₂ between forms of opposite charge, which it made about 2.5 times too large.", "known_error": "In our tests in r²SCAN, a cell about twice as large moved 35 shifts at 16 charged defects by a mean 0.02 eV (1.5% of their mean size) and at most 0.08, and 12 shifts at 6 neutral ones by a mean 0.04 eV (6%) and at most 0.15, at a deep defect in silicon. A cutoff of 600 eV with harder PAW files for the light elements moved 20 shifts by a mean 0.01 eV (0.7%). Like atoms' core levels in the perfect cells differ by up to 0.04 eV, and mostly by under 0.01, so a shift of under 0.1 eV means little. Searching 61 defects again, with three times the random moves, found a lower state at 7 of their 183 stable charges (4%).", "notes": ["In our test on one pair of gas molecules, the frozen core of this PAW file for Ta made the Ta 4f shift 16% larger than all-electron ΔSCF's in PySCF.", "In our test on one pair of gas molecules, the frozen core of this PAW file for Mo made the Mo 3d shift 7% larger than all-electron ΔSCF's in PySCF."], "lines": [{"line": "N 1s", "atom": "N1", "which": "the defect's own N", "neighbours_in_r²SCAN": "2 Mo at 2.00 Å and 1 Ta at 2.02 Å", "Bader_charge_in_r²SCAN_e": -1.17, "against": "the line of N_S(-1) in the same crystal", "no_value": {"r²SCAN": "With the core hole, holes spilt into the valence band."}}, {"line": "Ta 4f", "atom": "Ta2", "which": "the defect's own Ta", "neighbours_in_r²SCAN": "1 N at 2.02 Å and 5 S at 2.45 to 2.49 Å", "Bader_charge_in_r²SCAN_e": 1.88, "against": "the line of Ta_Mo(-1) in the same crystal", "shift_eV": {"r²SCAN": 0.41, "HSE06": 0.48, "PBEsol": 0.37}, "agreement_between_methods": "The three methods agree on the sign. They span 0.11 eV, or 26% of their mean size.", "parts_in_r²SCAN_eV": {"initial_state": 0.43, "screening": -0.02}, "alignment_and_images_included_in_r²SCAN_eV": 0.16, "reference_sites_in_r²SCAN": [{"neighbours": "6 S at 2.44 Å", "Bader_charge_e": 1.75}]}, {"line": "Mo 3d", "atom": "Mo4", "which": "the Mo whose bonds the defect changes most, or one of several such, which is on or near a site of its own, 2.0 Å from the nearest part of the defect", "neighbours_in_r²SCAN": "1 N at 2.00 Å and 5 S at 2.40 to 2.43 Å", "Bader_charge_in_r²SCAN_e": 1.39, "against": "the line of Mo in the perfect crystal", "shift_eV": {"r²SCAN": -0.12, "HSE06": -0.06, "PBEsol": -0.12}, "agreement_between_methods": "The three methods don't settle the sign, as at least one is within 0.1 eV of zero. They span 0.06 eV.", "parts_in_r²SCAN_eV": {"initial_state": -0.08, "screening": -0.04}, "alignment_and_images_included_in_r²SCAN_eV": -0.14, "reference_sites_in_r²SCAN": [{"neighbours": "6 S at 2.40 Å", "Bader_charge_e": 1.26}]}], "structure_in_r²SCAN": {"shape": "One N lies 0.59 Å from a 3-fold site of S, with 2 Mo at 2.00 Å and 1 Ta at 2.02 Å. One Ta lies on a 6-fold site of Mo, with 1 N at 2.02 Å, 5 S at 2.45 to 2.49 Å and 2 Mo at 3.04 to 3.05 Å. Those two atoms are 2.02 Å apart.", "largest_force_eV_per_Å": 0.03, "triplet_above_the_closed_shell_at_this_structure_and_k_point_eV": 0.38, "nearest_and_most_shifted_atoms": {"columns": "atom, x, y and z (Å from the defect's middle), Bader charge (e), and initial-state shift (eV; Mo 3d, N 1s, S 2p and Ta 4f) from its own site in the perfect crystal, or for one of the defect's own atoms from its reference", "rows": ["N1 0.767 -0.444 0.481 -1.17 +0.57", "Ta2 -0.767 0.444 -0.481 +1.88 +0.43", "Mo3 0.776 -2.181 -0.508 +1.40 -0.07", "Mo4 2.277 0.420 -0.506 +1.39 -0.08", "S5 -2.421 -0.454 1.088 -0.71 -0.31", "S6 -0.819 2.325 1.089 -0.71 -0.31", "S7 -2.453 -0.451 -2.022 -0.72 -0.34", "S8 -0.834 2.355 -2.019 -0.72 -0.35", "S9 0.782 -0.449 -2.214 -0.68 -0.50", "S10 -0.811 -3.120 1.069 -0.64 -0.14", "S11 3.877 -0.444 1.072 -0.63 -0.12", "S12 2.299 2.265 1.072 -0.64 -0.15", "S13 2.322 -3.145 1.070 -0.63 -0.12", "Mo14 -2.440 -2.280 -0.465 +1.25 -0.14", "Mo15 0.755 3.259 -0.460 +1.25 -0.14", "Mo16 -2.422 3.246 -0.456 +1.26 -0.10"]}, "references": {"N_S(-1)": "One N lies 0.54 Å from a 3-fold site of S, with 3 Mo at 2.02 Å.", "Ta_Mo(-1)": "One Ta lies on a 6-fold site of Mo, with 6 S at 2.44 Å."}, "primitive_cell_Å": ["3.1690 0.0000 0.0000", "-1.5845 2.7444 0.0000", "0.0000 0.0000 12.3240"], "supercell_matrix": [[4, 0, 0], [0, -1, -1], [3, 5, 0]], "nearest_image_Å": 12.7}, "run_times": ["r²SCAN relaxation in VASP, with core levels and a triplet's single point, 3 runs (120 atoms): 518 to 793 s each on 16 vCPUs (AMD EPYC, Intel Xeon).", "r²SCAN relaxation of the perfect cell in VASP, with core levels (120 atoms): 295 s on 16 vCPUs (AMD EPYC).", "r²SCAN single point in VASP, and its Bader charges in critic2, 4 runs (120 atoms): 229 to 639 s each on 16 vCPUs (AMD EPYC, Intel Xeon).", "r²SCAN single points without a core hole and with each, in VASP, from a semilocal warm-up, 5 runs (120 atoms): 392 to 953 s each on 16 vCPUs (AMD EPYC, Intel Xeon).", "HSE06 single point without a core hole, in VASP, from a semilocal warm-up, 3 runs (120 atoms): 1,136 to 1,558 s each on 16 vCPUs (AMD EPYC, Intel Xeon).", "HSE06 single point with a core hole, in VASP, from a semilocal warm-up, 5 runs (120 atoms): 1,135 to 1,817 s each on 16 vCPUs (AMD EPYC, Intel Xeon).", "PBEsol single points without a core hole and with each, in VASP, from a semilocal warm-up, 4 runs (120 atoms): 191 to 587 s each on 16 vCPUs (AMD EPYC, Intel Xeon).", "PBEsol single point without a core hole, in VASP, from a semilocal warm-up (120 atoms): 118 s on 16 vCPUs (AMD EPYC)."]}